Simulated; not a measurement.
{"formula": "Zr2Be2Al", "space_group": "P4/mbm", "property": "Bader charges", "method": {"name": "r²SCAN, with Bader's analysis of the density", "program": "our DFT code", "known_error": "In our tests on over 100 crystals, our DFT code's and VASP's mean charges of an element differed by 0.01 e in the median, and by about 0.3 e at most, in perchlorates, where our DFT code's match a calculation with all the electrons."}, "notes": ["A Bader charge is not an oxidation state: in a salt it's usually smaller, and in an alloy it also counts how the atoms share the space.", "Our own script averages the atoms' charges, and gives any maximum of the density on a bond between two like atoms of a non-metal or metalloid to those atoms.", "Electrons between the atoms, as in an electride, count as an atom's unless the density has a maximum there."], "caution": "Some of these results are doubtful; see the notes after them.", "structure": {"cell": {"a": 6.378, "c": 3.892}, "sites": [["Zr", "4g", 0.1705, 0.6705, 0], ["Be", "4h", 0.3781, 0.8781, 0.5], ["Al", "2b", 0, 0, 0.5]], "relaxed_in": "r²SCAN", "starting_structure": "a calculated one from the Alexandria database"}, "values": {"mean_charges_e": {"Zr": 1.18, "Be": null, "Al": -0.77}, "mean_basin_volumes_Å3": {"Zr": 16.1, "Be": 12.0, "Al": 20.8}, "electrons_outside_the_atoms_per_formula_unit": null}, "ground_state": {"method": "r²SCAN", "program": "our DFT code", "energy_above_hull_meV_per_atom": 0, "magnetic_order": "none"}, "notes_on_the_results": {"notes": ["The density has maxima away from the nuclei, whose 0.52 electrons per formula unit belong to no atom.", "Some are so faint that a small change of the density could remove them. Be has −0.53 e with them and about −0.79 without, so its charge is not settled.", "The basins leave out 3% of the cell, where the density is under 0.001 electrons per bohr³ or belongs to no atom."]}, "run_times": {"this_property": ["Our DFT code, r²SCAN single point with Bader charges (10 atoms, 576 k-points): 20 s on 4 vCPUs (AMD EPYC)."]}}